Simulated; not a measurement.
{"formula": "Ca2CoPt3Ge4", "space_group": "P-4m2", "property": "Bader charges", "method": {"name": "r²SCAN, with Bader's analysis of the density", "program": "our DFT code", "known_error": "In our tests on over 100 crystals, our DFT code's and VASP's mean charges of an element differed by 0.01 e in the median, and by about 0.3 e at most, in perchlorates, where our DFT code's match a calculation with all the electrons."}, "notes": ["Sites are numbered by element in the order of the structure's list, and are given only where an element's atoms differ by 0.05 e or more.", "A Bader charge is not an oxidation state: in a salt it's usually smaller, and in an alloy it also counts how the atoms share the space.", "Our own script averages the atoms' charges, and gives any maximum of the density on a bond between two like atoms of a non-metal or metalloid to those atoms.", "Electrons between the atoms, as in an electride, count as an atom's unless the density has a maximum there.", "The values leave out spin–orbit coupling.", "The remaining notes are on the crystal's structure and ground state.", "r²SCAN puts the magnetic metals Cr, Fe and Co too low in energy beside many of their compounds, so one that has been made can seem unstable, most of all where that element is among its competing phases.", "r²SCAN can give a metal moments that are too large, or that the real one lacks, and can choose the wrong order."], "structure": {"cell": {"a": 4.223, "c": 10.233}, "sites": [["Ca", "2g", 0, 0.5, 0.2451], ["Co", "1a", 0, 0, 0], ["Pt", "1b", 0.5, 0.5, 0], ["Pt", "2g", 0, 0.5, 0.6321], ["Ge", "1c", 0.5, 0.5, 0.5], ["Ge", "1d", 0, 0, 0.5], ["Ge", "2g", 0, 0.5, 0.8759]], "relaxed_in": "r²SCAN", "starting_structure": "a calculated one from the Alexandria database"}, "values": {"mean_charges_e": {"Ca": 1.45, "Co": 0.0, "Pt": -1.25, "Ge": 0.21}, "charges_of_unlike_sites_e": {"Pt1": -1.13, "Pt2": -1.3, "Ge1": 0.4, "Ge2": 0.41, "Ge3": 0.02}, "mean_basin_volumes_Å3": {"Ca": 13.4, "Co": 14.9, "Pt": 24.6, "Ge": 16.7}}, "ground_state": {"method": "r²SCAN", "program": "our DFT code", "energy_above_hull_meV_per_atom": 13, "magnetic_order": "antiferromagnetic"}, "run_times": {"this_property": ["Our DFT code, r²SCAN single point with Bader charges (40 atoms, 144 k-points, spin-polarised): 7.3 min on 16 vCPUs (AMD EPYC)."]}}